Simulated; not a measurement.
{"formula": "Ru3Rh13", "space_group": "Amm2", "property": "Bader charges", "method": {"name": "r²SCAN, with Bader's analysis of the density", "program": "our DFT code", "known_error": "In our tests on over 100 crystals, our DFT code's and VASP's mean charges of an element differed by 0.01 e in the median, and by about 0.3 e at most, in perchlorates, where our DFT code's match a calculation with all the electrons."}, "notes": ["A Bader charge is not an oxidation state: in a salt it's usually smaller, and in an alloy it also counts how the atoms share the space.", "Our own script averages the atoms' charges, and gives any maximum of the density on a bond between two like atoms of a non-metal or metalloid to those atoms.", "Electrons between the atoms, as in an electride, count as an atom's unless the density has a maximum there."], "values": {"mean_charges_e": {"Ru": 0.2, "Rh": -0.05}, "mean_basin_volumes_Å3": {"Ru": 13.4, "Rh": 13.7}}, "structure": {"cell": {"a": 7.583, "b": 7.603, "c": 7.588}, "sites": [["Ru", "2a", 0, 0, 0], ["Ru", "4c", 0.2486, 0, 0.2442], ["Rh", "2a", 0, 0, 0.4933], ["Rh", "2b", 0.5, 0, 0.4949], ["Rh", "2b", 0.5, 0, 0.9984], ["Rh", "4c", 0.2488, 0, 0.7469], ["Rh", "4d", 0, 0.2481, 0.2463], ["Rh", "4e", 0.5, 0.2476, 0.246], ["Rh", "8f", 0.2489, 0.2492, 0.996]], "relaxed_in": "r²SCAN", "starting_structure": "a calculated one from the Alexandria database"}, "ground_state": {"method": "r²SCAN", "program": "our DFT code", "energy_above_hull_meV_per_atom": 19, "magnetic_order": "none"}, "run_times": {"this_property": ["Our DFT code, r²SCAN single point with Bader charges (16 atoms, 392 k-points): 47 s on 16 vCPUs (Intel Xeon)."]}}